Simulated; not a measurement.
{"formula": "CaCo2Si2N", "space_group": "I4/mmm", "property": "optical response and colour of a metal", "method": {"name": "r²SCAN", "program": "dft", "known_error": "In our tests on 21 metals, its reflectance near 633 nm missed the measured one by 4 percentage points in the median, but by 19 to 28 in copper, TiN and AuAl₂, and in an earlier test by 38 in VN."}, "notes": ["The spectrum is that of independent particles, without local fields or spin–orbit coupling. The free electrons' damping isn't calculated, but taken as 0.1 eV. The transitions between bands are smeared by 0.1 eV, and their lifetimes, which would smooth peaks and dips, are left out.", "A reflectance is a flat surface's at normal incidence, and the colour is that of its mirror reflection in daylight. They and ε are means over polarisations. The film is free-standing and has that mean ε, and the sunlight is AM1.5G. The sphere is far smaller than the wavelength, and a value for a range is a mean over photon energy.", "These are the figures of the magnetic order that is given, and can change much with that order. The plasma energy and colour can be far off if the moments are false.", "The lowest plasmon is taken as the first energy at which ε₁ rises through zero with an ε₂ under 2, or under 5 if that zero is sharp. The strongest peak of energy loss can lie far higher. Over 8 eV ε₁ often grazes zero, so the plasmon can be many eV wide, and another zero could have counted. Its energy hasn't been tested against measurement."], "caution": "The crystal's structure or ground state is in some doubt; see the notes after the results.", "values": {"unscreened_plasma_energy_of_free_electrons_eV": 3.27, "least_unscreened_plasma_energy_over_polarisations_eV": 2.89, "polarisation_of_plasmon_and_onset": "across c", "lowest_plasmon_eV": 17.65, "interband_onset_eV": null, "reflectance_percent": {"450 nm": 37, "550 nm": 39, "633 nm": 40, "650 nm": 40}, "permittivity_at_633_nm": {"ε1": 5.3, "ε2": 12}, "interband_ε2": {"0.5 eV": 20, "0.75 eV": 15, "1 eV": 9.1, "1.25 eV": 8.7, "1.5 eV": 9.9, "2 eV": 12, "3 eV": 10, "5 eV": 4.4}, "colour_CIELAB": {"L*": 69, "a*": 0, "b*": 2, "C*": 2}, "sunlight_absorbed_by_an_opaque_piece_percent": 57, "daylight_through_a_10_nm_film_percent": 37, "width_of_hyperbolic_range_eV": 0.0, "absorption_of_a_small_sphere_in_water_um2_per_um3": {"400 to 700 nm": 17, "700 to 1350 nm": 8.6}, "mean_interband_ε2_from_800_to_2500_nm": 12}, "structure": {"cell": {"a": 3.711, "c": 11.766}, "sites": [["Ca", "2a", 0, 0, 0], ["Co", "4d", 0, 0.5, 0.25], ["Si", "4e", 0, 0, 0.3533], ["N", "2b", 0, 0, 0.5]], "relaxed_in": "r²SCAN", "starting_structure": "a calculated one, made by putting other elements into a structure from the Materials Project or the Crystallography Open Database and relaxing it with the learned potential PET-OMat"}, "ground_state": {"method": "r²SCAN", "program": "dft", "energy_above_hull_meV_per_atom": 61, "magnetic_order": "ferromagnetic", "kind_of_order_is_decided_in_this_method": false}, "notes_on_the_results": {"notes": ["The free electrons' plasma energy is 3.27 eV (3.4 across c and 2.9 along c). The plasmon is given for light polarised across c, where the crystal conducts best. That polarisation's ε₁ first rises through zero at 1.22 eV, but with an ε₂ of 11 that is too damped to count as a plasmon. The lowest zero that is sharp, or has little loss, is the plasmon at 17.65 eV.", "Up to 8 eV, the mean ε₂ of the transitions between bands has local peaks of 12 at 1.9 eV and 6.4 at 6.5 eV. For light polarised across c, the ε₂ of the transitions between bands is already over 1 at 0.3 eV, the lowest energy that is looked at, so no onset is given. A clear window, in which it stays under 1 just above the plasmon, is looked for only where the plasmon lies under 5 eV.", "At 633 nm, depending on the polarisation, it reflects 38% across c and 43% along c, a contrast of 5 points.", "Between 0.5 and 5 eV, a small sphere of it in water absorbs with its most prominent peak at 4.64 eV, where its cross-section for each volume is 57 μm² per μm³ and ε is 0.52 + 4.9i for the polarisation that absorbs most. The sphere's plasmon needs ε₁ near −3.5 and a small ε₂.", "From 3.42 eV to 3.95 eV, ε₁ is negative for one polarisation and positive for another, and that is the widest of several such stretches. But to count as hyperbolic it has to be larger in size than ε₂ in both, and no such range is 0.05 eV wide. Within that stretch it comes nearest at 3.72 eV, where ε is 2.8 + 5.7i across c and −2.4 + 8.2i along c.", "The remaining notes are on the crystal's structure and ground state.", "The magnetic order is undecided, since the lowest states are too close to rank with confidence. DFT often gives a metal weak moments that the real one lacks, so this one's may not be real."]}, "run_times": {"this_property": ["r²SCAN single point with independent-particle optics (6 atoms, 1,200 k-points, 300-point k-mesh for the optics, 71 bands, k·p interpolation between the k-points, spin-polarised): 81 s on 4 vCPUs (AMD EPYC)."]}}